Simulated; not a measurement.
{"material": "amorphous Ti₅₇Ta₂₃Pb₁₂Si₈ oxide", "family": "optical oxide films and glasses", "design": {"base": "Ti", "second": "Pb", "second_percent": 12, "third": "Si", "third_percent": 8, "fourth": "Ta", "fourth_percent": 23}, "nominal_atomic_percent": {"O": 66.61, "Pb": 4.01, "Si": 2.67, "Ta": 7.68, "Ti": 19.03}, "method": "One cell of this glass, which learned potentials quenched from the melt and DFT then relaxed. One cell's values scatter about the glass's. Springs kept the hot anions from pairing. So fast a quench leaves more disorder than a real glass has, and the composition may really crystallise or unmix. VASP then calculated the cells in r²SCAN+rVV10 at one k-point, without spin. A cell counts as relaxed if no force is over 0.15 eV/Å. A learned potential proposes how the ions follow a strain or a field, and directions in which it slides are pinned. That can leave one cell's modulus a fifth too high. The moduli are Voigt's averages, an upper bound. Neighbours are counted within 1.32 times the cation's usual distance to its three nearest anions, and their means are over the cations. The mean bond length averages each kind of bond's median. The formation energy is from the elements' crystals and molecules, whose runs had their own cutoff and k-meshes, with no correction. The electrons' responses are plain r²SCAN's. The spectrum is of independent electrons on a finer mesh, with the empty bands raised by HSE06's shift. Tauc's line is fitted where α is 30,000 to 200,000 per cm, and no gap is given where it ends well below the cells' lowest transitions. The index is at 633 nm, from ε∞ in a finite field, with that spectrum's dispersion.", "check_against_measurements": {"summary": "Against measurements on dense films and bulk glasses of oxides and oxynitrides, this method's mean error, and its root-mean-square error in a change, were: density 1% low and 5% (45 cases); Young's modulus 18% low and 21% (29 cases); index 1% high and 3% (34 cases); dielectric constant κ 3% low and 37% (76 cases); Tauc gap 13% low and 23% (31 cases, and 1 with no value). Over amorphous materials of all sorts, they were 1% high and 2% for 50 bond lengths, and 1% high and 13% for 53 coordination numbers. No formation energy or thermal conductivity was compared.", "properties": {"density": {"bar": "met", "least_change_taken_as_resolved": "12%"}, "Young's modulus": {"bar": "missed, with an error in a change of 21% (23% among films), against a bar of 11% and 64% for predicting no change", "least_change_taken_as_resolved": "26%"}, "refractive index": {"bar": "missed, with an error in a change of 4.1% among films, against a bar of 3.5% and 19% for predicting no change", "least_change_taken_as_resolved": "7%"}, "dielectric constant κ": {"bar": "missed, with an error in a change of 37% (45% among films), against a bar of 15% and 90% for predicting no change", "least_change_taken_as_resolved": "57%"}, "Tauc gap": {"bar": "missed, with an error in a change of 23%, against a bar of 9% and 39% for predicting no change", "least_change_taken_as_resolved": "26%"}, "mean bond length": {"bar": "missed, with an error in a change of 2.7% among films, against a bar of 2% and 22% for predicting no change", "least_change_taken_as_resolved": "4%"}, "mean coordination number": {"bar": "missed, with an error in a change of 13% (15% among films), against a bar of 10% and 69% for predicting no change", "least_change_taken_as_resolved": "17%"}}}, "atoms_in_the_cell": {"O": 68, "Pb": 4, "Si": 2, "Ta": 8, "Ti": 20}, "density_g_per_cm3": 5.671, "youngs_modulus_gpa": 99.332, "mean_coordination": 5.676, "mean_bond_length_angstrom": 2.044, "formation_energy_ev_per_atom": -3.065, "static_dielectric_constant": 23.482, "refractive_index": 2.297, "tauc_gap_ev": 3.93, "bulk_modulus_gpa": 89.08, "shear_modulus_gpa": 37.793, "electronic_dielectric_constant": 4.987, "hse06_gap_between_levels_at_gamma_ev": 3.965, "failures": [], "structure_from_the_learned_potential": {"cubic_cell_side_angstrom": 10.892, "positions_angstrom": {"O": [[9.44, 10.706, 2.533], [3.039, 5.216, 7.697], [3.103, 2.919, 6.449], [9.835, 7.941, 1.174], [2.558, 3.51, 10.204], [1.491, 10.359, 2.936], [5.851, 7.595, 8.473], [8.33, 8.199, 6.348], [2.024, 1.621, 1.581], [6.913, 10.77, 6.694], [10.201, 5.549, 6.56], [1.165, 7.191, 10.871], [5.135, 2.588, 10.406], [0.409, 2.079, 6.882], [3.127, 8.981, 0.99], [10.381, 6.286, 3.833], [6.693, 0.041, 9.34], [8.527, 4.372, 3.749], [3.939, 0.474, 5.648], [5.098, 1.491, 7.883], [10.76, 3.403, 10.301], [2.274, 1.592, 4.257], [3.589, 6.85, 10.034], [7.951, 8.638, 3.462], [0.654, 10.055, 0.279], [2.84, 8.682, 4.722], [9.253, 10.728, 5.336], [7.416, 2.431, 2.328], [1.907, 6.068, 5.369], [7.19, 5.527, 5.737], [9.401, 4.679, 1.178], [1.075, 4.058, 1.861], [1.902, 7.138, 2.636], [6.73, 4.493, 0.409], [5.119, 8.34, 3.116], [5.152, 4.051, 5.772], [4.459, 2.806, 1.965], [0.358, 8.039, 6.322], [3.832, 5.704, 1.45], [8.855, 9.109, 9.97], [10.348, 7.107, 8.992], [10.672, 1.512, 4.213], [5.504, 4.961, 9.075], [2.945, 8.417, 7.669], [6.702, 8.787, 0.67], [4.195, 0.189, 2.751], [6.159, 4.547, 3.275], [10.28, 2.307, 1.833], [7.306, 2.948, 9.14], [4.241, 6.057, 4.193], [6.558, 10.685, 3.893], [6.007, 8.486, 5.599], [8.835, 0.838, 10.855], [1.244, 10.554, 5.565], [5.757, 2.215, 4.342], [2.99, 3.999, 3.993], [8.098, 6.399, 8.008], [0.376, 9.483, 8.692], [2.284, 0.29, 7.756], [6.812, 2.488, 6.466], [3.241, 0.503, 10.586], [4.719, 6.523, 6.486], [7.812, 6.444, 2.166], [8.968, 1.239, 7.715], [10.602, 8.661, 3.84], [8.935, 3.217, 5.701], [6.869, 0.153, 1.494], [0.537, 3.82, 4.527]], "Pb": [[1.146, 5.064, 9.194], [10.711, 1.26, 9.39], [4.375, 10.299, 8.743], [7.424, 6.867, 10.296]], "Si": [[6.158, 3.745, 9.96], [10.655, 3.684, 0.989]], "Ta": [[7.04, 3.798, 5.002], [10.672, 8.484, 10.358], [1.483, 9.365, 7.197], [6.746, 7.072, 6.831], [4.307, 4.569, 2.797], [3.438, 4.934, 5.828], [3.416, 2.301, 0.306], [1.184, 7.422, 4.273]], "Ti": [[4.501, 7.787, 4.713], [9.743, 1.617, 6.039], [4.345, 6.325, 8.544], [2.147, 10.565, 1.147], [10.02, 4.733, 4.909], [7.584, 10.264, 10.681], [2.773, 7.234, 0.847], [9.248, 7.483, 2.781], [7.512, 9.866, 5.4], [7.756, 4.655, 1.984], [3.002, 10.766, 4.091], [10.601, 10.548, 3.895], [6.546, 9.279, 2.484], [1.078, 2.62, 3.193], [2.008, 1.383, 6.298], [4.858, 2.06, 6.202], [8.718, 1.261, 1.718], [7.116, 1.468, 8.052], [9.728, 7.117, 7.267], [5.83, 1.268, 2.832]]}}, "structure_relaxed_by_dft": {"cubic_cell_side_angstrom": 10.863, "positions_angstrom": {"O": [[9.555, 10.608, 2.425], [3.126, 5.195, 7.719], [3.028, 2.907, 6.364], [9.818, 8.034, 1.198], [2.1, 3.063, 9.697], [1.438, 10.271, 2.899], [5.908, 7.655, 8.279], [8.377, 7.956, 6.294], [1.959, 1.649, 1.45], [6.899, 10.39, 6.993], [10.274, 5.419, 6.563], [1.141, 7.237, 0.002], [4.891, 2.982, 10.151], [0.295, 1.966, 6.737], [3.206, 8.949, 0.981], [10.371, 6.235, 3.917], [6.718, 0.313, 9.567], [8.524, 4.331, 3.578], [3.842, 0.472, 5.551], [5.064, 1.408, 7.798], [10.466, 3.739, 10.367], [1.997, 1.524, 4.232], [3.532, 6.852, 10.002], [8.06, 8.684, 3.486], [0.817, 10.142, 0.252], [2.87, 8.612, 4.786], [9.201, 10.53, 5.467], [7.507, 1.994, 3.296], [1.95, 5.928, 5.366], [7.195, 5.339, 5.488], [9.572, 5.227, 1.41], [1.351, 4.332, 1.598], [1.935, 7.122, 2.692], [6.947, 4.451, 0.289], [5.107, 8.203, 3.004], [5.226, 3.932, 5.822], [4.108, 2.987, 1.685], [0.45, 7.93, 6.357], [4.021, 5.859, 1.411], [9.12, 9.745, 10.134], [10.046, 7.301, 9.044], [10.14, 1.417, 4.126], [5.643, 5.262, 9.021], [3.121, 8.23, 7.671], [6.941, 8.849, 0.601], [3.994, 0.11, 2.765], [6.198, 4.408, 3.018], [10.41, 2.739, 1.994], [7.136, 3.031, 8.86], [4.281, 5.913, 4.169], [6.353, 10.417, 4.201], [6.106, 8.208, 5.462], [8.659, 1.322, 0.54], [1.197, 10.447, 5.538], [5.273, 2.318, 4.152], [2.932, 3.956, 3.871], [8.111, 6.122, 7.892], [0.63, 9.353, 8.686], [2.372, 0.204, 7.653], [6.783, 2.024, 6.104], [3.446, 0.481, 10.598], [4.75, 6.403, 6.405], [7.572, 6.692, 2.174], [8.871, 1.238, 7.771], [10.577, 8.583, 3.854], [8.817, 3.201, 5.663], [6.621, 0.04, 1.715], [0.45, 3.71, 4.365]], "Pb": [[1.122, 5.068, 9.099], [10.445, 1.48, 9.72], [4.603, 10.176, 8.776], [7.432, 6.906, 10.038]], "Si": [[6.15, 3.922, 9.797], [10.687, 4.08, 1.067]], "Ta": [[6.984, 3.496, 4.733], [10.692, 8.616, 10.379], [1.658, 9.25, 7.177], [6.768, 6.759, 6.684], [4.332, 4.571, 2.654], [3.489, 4.848, 5.858], [3.265, 2.328, 0.033], [1.165, 7.316, 4.336]], "Ti": [[4.542, 7.666, 4.621], [9.539, 1.523, 6.061], [4.273, 6.572, 8.452], [2.289, 10.581, 1.185], [9.928, 4.622, 4.899], [7.691, 10.6, 0.068], [2.757, 7.244, 0.876], [9.308, 7.471, 2.779], [7.536, 9.646, 5.587], [7.777, 4.969, 1.922], [2.857, 10.604, 4.118], [10.598, 10.487, 3.914], [6.63, 9.02, 2.399], [1.513, 2.932, 3.067], [1.936, 1.343, 6.264], [4.795, 2.003, 6.107], [9.066, 1.501, 2.394], [7.021, 1.415, 8.002], [9.724, 6.995, 7.253], [5.773, 0.851, 3.164]]}}, "run_times": ["melt and quench on the learned potential PET-MAD-S 1.6 (with VASP's single points, to correct its pressure), 6 runs (99 to 102 atoms): 5,918 to 7,634 s each on 4 vCPUs (AMD EPYC).", "r²SCAN+rVV10 relaxation in VASP, 6 runs (99 to 102 atoms): 452 to 2,111 s each on 16 vCPUs (AMD EPYC, Intel Xeon).", "r²SCAN response to a field in VASP, 4 runs (99 to 102 atoms): 1,191 to 3,037 s each on 16 vCPUs (AMD EPYC, Intel Xeon).", "r²SCAN response to a field in VASP (again, by damped steps, as the Born charges had missed their sum rule), 2 runs (102 atoms): 2,224 to 5,489 s each on 16 vCPUs (AMD EPYC, Intel Xeon).", "r²SCAN+rVV10 force constants in VASP, 4 runs (99 to 102 atoms): 620 to 1,097 s each on 16 vCPUs (AMD EPYC, Intel Xeon).", "r²SCAN+rVV10 elastic constants in VASP, 6 runs (99 to 102 atoms): 1,059 to 3,491 s each on 16 vCPUs (AMD EPYC, Intel Xeon).", "HSE06 levels in VASP, 4 runs (99 to 102 atoms): 247 to 363 s each on 16 vCPUs (AMD EPYC, Intel Xeon).", "r²SCAN optical spectrum in VASP, 4 runs (99 to 102 atoms): 659 to 846 s each on 16 vCPUs (AMD EPYC, Intel Xeon)."]}